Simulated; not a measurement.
{"formula": "Y2Fe2Si2B", "space_group": "C2/m", "property": "relaxed structure and formation energy", "method": {"name": "r²SCAN", "program": "dft", "known_error": "On magnetic metals in our tests, it missed measured formation enthalpies by 0.08 eV per atom and volumes by 2% on average. Its competing phases and elements may have used any of our builds. Put on one zero, their energies agreed within 0.13 meV per atom in nine of ten, but about one magnetic run in fifty ended in another state."}, "notes": ["A learned potential took the relaxation's first steps, and DFT finished it. No distortion of lower symmetry was looked for, except any that an order of spins or orbitals brings, so the crystal may be unstable against one.", "The hull is built from a list of measured and predicted phases of these elements, in the same method. Most of those were relaxed by a learned potential and then loosely by DFT, which in a few left the potential's cell as it was.", "In our tests the cohesive energies of 22 transition metals missed by 0.4 eV per atom on average, and a compound carries its elements' errors in proportion.", "The states at the Fermi level are averaged over about 0.1 eV.", "Our list of phases has no other structure of this formula, so none was compared.", "r²SCAN puts the magnetic metals Cr, Fe and Co too low in energy beside many of their compounds, so one that has been made can seem unstable, most of all where that element is among its competing phases. In our tests, the formation energies of CoSb, Co₂P, Zr₂Co, HfCo₂, FeGe, FeSi and Cr₃Si lay about 0.1 to 0.2 eV per atom above measured ones, but those of Pt's alloys with Cr or Fe (CrPt₃, FePt, FePt₃ and Fe₃Pt) lay about as far below.", "r²SCAN can give a metal moments that are too large, or that the real one lacks, and can choose the wrong order."], "structure": {"cell": {"a": 10.48, "b": 4.038, "c": 6.84, "beta": 129.22}, "sites": [["Y", "4i", 0.4404, 0, 0.1791], ["Fe", "4i", 0.2089, 0, 0.3159], ["Si", "4i", 0.1657, 0, 0.6059], ["B", "2a", 0, 0, 0]], "relaxed_in": "r²SCAN", "before_relaxation": {"source": "a calculated one, made by putting other elements into a structure from the Materials Project or the Crystallography Open Database and relaxing it with the learned potential PET-OMat", "space_group": "C2/m", "cell": {"a": 10.584, "b": 4.011, "c": 6.79, "beta": 129.61}, "sites": [["Y", "4i", 0.4391, 0, 0.1812], ["Fe", "4i", 0.2097, 0, 0.3171], ["Si", "4i", 0.1663, 0, 0.6068], ["B", "2a", 0, 0, 0]]}}, "values": {"formation_energy_eV_per_atom": -0.572, "energy_above_hull_meV_per_atom": 46, "cohesive_energy_eV_per_atom": 5.3, "band_gap_eV": 0.0, "states_at_fermi_level_per_eV_per_atom": 0.34, "unenhanced_sommerfeld_coefficient_mJ_per_K2_per_mol_of_atoms": 0.8, "density_g_per_cm3": 5.28, "volume_Å3_per_atom": 16.01, "magnetic_order": "antiferromagnetic", "kind_of_order_is_decided_in_this_method": true, "net_moment_μB_per_formula_unit": 0.0, "dimensions_of_bonding": 3, "is_polar": false, "nearest_neighbours_Å": {"Fe–B": 1.87, "Fe–Si": 2.28, "Y–B": 2.63}, "neighbours": {"Y": "2 B at 2.63 Å (100° apart), 6 Fe at 3.06 to 3.36 Å, 6 Si at 3.06 to 3.39 Å and 4 Y (1 at 3.38, 2 at 3.69 and 1 at 3.73 Å)", "Fe": "1 B at 1.87 Å, 3 Si (2 at 2.28 and 1 at 2.30 Å), 2 Fe at 2.90 Å and 4 Y (1 at 3.06, 2 at 3.09 and 1 at 3.10 Å)", "Si": "3 Fe (2 at 2.28 and 1 at 2.30 Å), 1 Si at 2.79 Å and 5 Y (1 at 3.06, 2 at 3.07 and 2 at 3.09 Å) [1 more Y at 3.39 Å]", "B": "2 Fe at 1.87 Å (180° apart) and 4 Y at 2.63 Å [BFe₂Y₄ octahedron, angles 80 to 100°]"}, "lowest_mixture_of_other_formulas": [{"formula": "YSi", "space_group": "Cmcm", "share_of_atoms": 0.571, "formation_energy_eV_per_atom": -0.9, "structure_is_from": "the Materials Project"}, {"formula": "Fe2B", "space_group": "I4/mcm", "share_of_atoms": 0.429, "formation_energy_eV_per_atom": -0.243, "structure_is_from": "the Materials Project"}], "energy_above_that_mixture_meV_per_atom": 46}, "notes_on_the_results": {"notes": ["The formation energy is relative to hcp Y (ferromagnetic in r²SCAN, unlike the real metal; the moments lower that metal by about 40 meV per Y atom), ferromagnetic bcc Fe, diamond Si and α-rhombohedral B."]}, "run_times": {"relaxation_and_ground_state": ["The learned potential PET-OMat, first guess at the structure, which DFT may not use (7 atoms): 9 s on 4 vCPUs (Intel Xeon).", "r²SCAN single point, 15 runs: from 7 s (7 atoms, 400 k-points, light settings) to 3.0 min (14 atoms, 200 k-points, spin-polarised, light settings) on 4 vCPUs, summing to 10 min.", "r²SCAN single point, 10 runs (spin-polarised, light settings): from 7 s (14 atoms, 180 k-points) to 24 s (14 atoms, 200 k-points) on 16 vCPUs, summing to 2.2 min.", "r²SCAN single point (14 atoms, 200 k-points, spin-polarised, light settings): 4 s on one H100 GPU.", "r²SCAN relaxation (7 atoms, 360 k-points, 6 steps): 6 s on 16 vCPUs (AMD EPYC).", "r²SCAN relaxation, 4 runs (7 atoms, 360 k-points): from 22 s (6 steps) to 3.1 min (spin-polarised, 7 steps) on 4 vCPUs, summing to 6.1 min.", "r²SCAN relaxation (7 atoms, 360 k-points, spin-polarised, 8 steps): 5 s on one H100 GPU.", "r²SCAN single point with band energies (7 atoms, 768 k-points, bands at 505 k-points, spin-polarised): 86 s on 4 vCPUs (AMD EPYC 9R45).", "Together these used 1.8 vCPU-hours and 9 s of an H100."]}}